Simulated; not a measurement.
{"formula": "Cs2TlInBr6", "space_group": "Fm-3m", "property": "relaxed structure and formation energy", "method": {"name": "r²SCAN+rVV10", "program": "our DFT code"}, "notes": ["A learned potential took the relaxation's first steps, and DFT finished it. No distortion of lower symmetry was looked for, except any that an order of spins or orbitals brings, so the crystal may be unstable against one.", "The values with spin–orbit coupling rest on a further run, with no atom moved. All the others leave it out. In our tests on six compounds, our DFT code and VASP differed by 0.01 eV per atom on average in the coupling's effect on the formation energy.", "The hull is built from a list of measured and predicted phases of these elements, in the same method. Most of those were relaxed by a learned potential and then loosely by DFT, which in a few left the potential's cell as it was.", "Without spin–orbit coupling, which lowers free atoms of Tl, Pb, Bi and Po, the cohesive energy is too high.", "The formation energy is relative to bcc Cs, hcp Tl, fcc In and solid Br₂.", "Our list of phases has no other structure of this formula, so none was compared.", "The relaxed crystal is itself among the listed phases, one from the Materials Project.", "Without spin–orbit coupling, the gap in r²SCAN+rVV10 of a halide of Tl or Pb is typically about 10% too narrow."], "values": {"formation_energy_eV_per_atom": -1.445, "energy_above_hull_meV_per_atom": 30, "cohesive_energy_eV_per_atom": 2.99, "band_gap_eV": 1.92, "gap_is_direct": false, "least_direct_gap_eV": 2.65, "density_g_per_cm3": 4.65, "volume_Å3_per_atom": 38.01, "magnetic_order": "none", "formation_energy_with_spin_orbit_eV_per_atom": -1.427, "band_gap_with_spin_orbit_eV": 1.84, "least_direct_gap_with_spin_orbit_eV": 2.56, "dimensions_of_bonding": 3, "is_polar": false, "nearest_neighbours_Å": {"In–Br": 2.67, "Tl–Br": 3.08, "Cs–Br": 4.07}, "neighbours": {"Cs": "12 Br at 4.07 Å [CsBr₁₂ cuboctahedron]", "Tl": "6 Br at 3.08 Å [TlBr₆ octahedron]", "In": "6 Br at 2.67 Å [InBr₆ octahedron]", "Br": "1 In at 2.67 Å, 1 Tl at 3.08 Å (In–Br–Tl 180°) and 4 Cs at 4.07 Å"}, "lowest_mixture_of_other_formulas": [{"formula": "Cs3In2Br9", "space_group": "P6_3/mmc", "share_of_atoms": 0.467, "formation_energy_eV_per_atom": -1.537, "structure_is_from": "Alexandria"}, {"formula": "Cs3InBr6", "space_group": "P4_2/m", "share_of_atoms": 0.333, "formation_energy_eV_per_atom": -1.702, "structure_is_by_analogy": true}, {"formula": "TlBr", "space_group": "Pm-3m", "share_of_atoms": 0.2, "formation_energy_eV_per_atom": -0.954, "structure_is_from": "the Materials Project"}], "energy_above_that_mixture_meV_per_atom": 30}, "structure": {"cell": {"a": 11.499}, "sites": [["Cs", "8c", 0.25, 0.25, 0.25], ["Tl", "4a", 0, 0, 0], ["In", "4b", 0.5, 0.5, 0.5], ["Br", "24e", 0.2675, 0, 0]], "relaxed_in": "r²SCAN+rVV10", "before_relaxation": {"source": "a calculated one from the Materials Project", "space_group": "Fm-3m", "cell": {"a": 11.802}, "sites": [["Cs", "8c", 0.25, 0.25, 0.25], ["Tl", "4a", 0, 0, 0], ["In", "4b", 0.5, 0.5, 0.5], ["Br", "24e", 0.2694, 0, 0]]}}, "notes_on_the_results": {"notes": ["Through its 6 Br, Tl shares corners with 6 In. Through its 6 Br, In shares corners with 6 Tl. That count leaves out Cs.", "No moments survive from a start with parallel spins.", "The band gap is indirect, from X to L. The least direct gap lies at a point near k = (0.69, 0.53, 0.27). Here k is in the reciprocal axes of the conventional cell."], "on_the_method": {"known_error": "On compounds with a large volume per atom in our tests, it missed measured formation enthalpies by 0.06 eV per atom and volumes by 1.7% on average. Its competing phases and elements may have used any of our builds. Put on one zero, their energies agreed within 0.13 meV per atom in nine of ten, but about one magnetic run in fifty ended in another state."}}, "run_times": {"relaxation_and_ground_state": ["The learned potential PET-MAD, first guess at the structure, which DFT may not use (10 atoms): 12 s on 4 vCPUs (AMD EPYC).", "Our DFT code, r²SCAN+rVV10 single point, 2 runs (10 atoms): 4 s (16 k-points) and 6 s (3×3×3 k-mesh, spin-polarised) on 4 vCPUs (AMD EPYC).", "Our DFT code, r²SCAN+rVV10 relaxation (10 atoms, 3×3×3 k-mesh, 5 steps): 7 s on 4 vCPUs (AMD EPYC).", "Our DFT code, r²SCAN+rVV10 relaxation (10 atoms, 5×5×5 k-mesh, 2 steps): 8 s on 16 vCPUs (AMD EPYC).", "Our DFT code, r²SCAN+rVV10 single point with band energies, 2 runs (10 atoms, 3×3×3 k-mesh): 7 s (bands at 22 k-points) and 9 s (bands at 35 k-points) on 4 vCPUs (AMD EPYC).", "Our DFT code, r²SCAN+rVV10 single point with band energies (10 atoms, 3×3×3 k-mesh, bands at 45 k-points): 7 s on 16 vCPUs (AMD EPYC).", "Our DFT code, r²SCAN+rVV10+SOC single point with band energies (10 atoms, 16 k-points, bands at 10 k-points): 7 s on 16 vCPUs (AMD EPYC).", "Together these used 8.9 vCPU-minutes."]}}